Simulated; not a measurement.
{"formula": "Sc2S", "space_group": "P6_3/mmc", "property": "plasma frequency and Fermi velocity", "method": {"name": "r²SCAN", "program": "The DFT code and BoltzTraP2 26.3.1", "known_error": "In our tests on 28 metals, its plasma frequencies missed the measured ones by 13% in the median and were mostly too high, most of all in the magnets Fe and FeSn, at 1.7 and 2.6 times the measured."}, "notes": ["BoltzTraP2 interpolated the bands from 350 irreducible k-points. The sums over the Fermi surface are at 300 K, without spin–orbit coupling. The plasma frequency is Drude's, unscreened. All electrons are taken to have one mean free path λ, which isn't calculated. Correlations that make electrons heavier are left out.", "These are the figures of the magnetic order that is given, and can change much with that order.", "The remaining notes are on the crystal's structure and ground state.", "r²SCAN can give a metal moments that are too large, or that the real one lacks, and can choose the wrong order."], "caution": "The crystal's structure or ground state is in some doubt; see the notes after the results.", "values": {"plasma_frequency_eV": 2.38, "rms_fermi_velocity_1e5_m_per_s": 2.56, "resistivity_times_mean_free_path_1e-16_ohm_m2": 24.7, "lowest_plasma_frequency_eV": 2.33, "highest_plasma_frequency_eV": 2.47, "resistivity_times_mean_free_path_along_best_axis_1e-16_ohm_m2": 23.4, "resistivity_times_mean_free_path_along_worst_axis_1e-16_ohm_m2": 28.0, "spin_polarisation_of_current_percent": -13}, "structure": {"cell": {"a": 3.468, "c": 11.944}, "sites": [["Sc", "4f", "1/3", "2/3", 0.1072], ["S", "2b", 0, 0, 0.25]], "relaxed_in": "r²SCAN", "starting_structure": "a calculated one from the Alexandria database"}, "ground_state": {"method": "r²SCAN", "program": "dft", "energy_above_hull_meV_per_atom": 70, "magnetic_order": "ferromagnetic", "kind_of_order_is_decided_in_this_method": false}, "notes_on_the_results": {"notes": ["The plasma frequency is 2.33 eV in the ab plane and 2.47 along c, with a root mean square of 2.38.", "The resistivity times λ is 23.4 × 10⁻¹⁶ Ω m² in the ab plane and 28.0 along c, with a harmonic mean of 24.7.", "The mean plasma frequency is 1.57 eV for the majority spin and 1.79 eV for the minority spin, which add in squares. In these sums the two spins have 0.15 and 0.53 states per eV and atom, with root-mean-square velocities of 3.57 and 2.18 × 10⁵ m/s. With one relaxation time, the current's spin polarisation is 13%, in favour of the minority spin.", "The remaining notes are on the crystal's structure and ground state.", "Another structure of this formula, one from OQMD in space group P4/nmm, lies 50 meV per atom below the crystal.", "The magnetic order is undecided, since the lowest states are too close to rank with confidence."]}, "run_times": {"this_property": ["r²SCAN single point with band energies (6 atoms, 980 k-points, bands at 63 k-points, spin-polarised): 44 s on 4 vCPUs (AMD EPYC).", "r²SCAN single point with band energies, 4 runs (6 atoms, 980 k-points, spin-polarised): from 10 s (bands at 160 k-points) to 25 s (bands at 320 k-points) on 16 vCPUs, summing to 62 s.", "BoltzTraP2, band interpolation and Boltzmann transport, 3 runs (6 atoms): from 5 s (8 bands, 63 irreducible k-points) to 6 s (9 bands, 350 irreducible k-points) on 4 vCPUs (Intel Xeon), summing to 16 s.", "Together these used 21 vCPU-minutes."]}}